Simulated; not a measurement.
{"formula": "SrAl8", "space_group": "I4/mmm", "property": "plasma frequency and Fermi velocity", "method": {"name": "r²SCAN", "program": "The DFT code and BoltzTraP2 26.3.1", "known_error": "In our tests on 28 metals, its plasma frequencies missed the measured ones by 13% in the median and were mostly too high, most of all in the magnets Fe and FeSn, at 1.7 and 2.6 times the measured."}, "notes": ["BoltzTraP2 interpolated the bands from 5832 irreducible k-points. The sums over the Fermi surface are at 300 K, without spin–orbit coupling. The plasma frequency is Drude's, unscreened. All electrons are taken to have one mean free path λ, which isn't calculated. Correlations that make electrons heavier are left out."], "values": {"plasma_frequency_eV": 6.48, "rms_fermi_velocity_1e5_m_per_s": 9.14, "resistivity_times_mean_free_path_1e-16_ohm_m2": 11.4, "lowest_plasma_frequency_eV": 6.28, "highest_plasma_frequency_eV": 6.87, "resistivity_times_mean_free_path_along_best_axis_1e-16_ohm_m2": 10.5, "resistivity_times_mean_free_path_along_worst_axis_1e-16_ohm_m2": 11.9}, "structure": {"cell": {"a": 8.97, "c": 4.282}, "sites": [["Sr", "2a", 0, 0, 0], ["Al", "8h", 0.3123, 0.3123, 0], ["Al", "8i", 0.351, 0, 0]], "relaxed_in": "r²SCAN", "starting_structure": "a calculated one from the Alexandria database"}, "ground_state": {"method": "r²SCAN", "program": "dft", "energy_above_hull_meV_per_atom": 202, "magnetic_order": "none"}, "notes_on_the_results": {"notes": ["The plasma frequency is 6.28 eV in the ab plane and 6.87 along c, with a root mean square of 6.48. On their own k-mesh, these sums have 0.37 states per eV and atom at the Fermi level.", "The resistivity times λ is 11.9 × 10⁻¹⁶ Ω m² in the ab plane and 10.5 along c, with a harmonic mean of 11.4."]}, "run_times": {"this_property": ["r²SCAN single point with band energies (9 atoms, 320 k-points, bands at 78 k-points): 12 s on 4 vCPUs (Intel Xeon).", "r²SCAN single point with band energies, 12 runs (9 atoms, 320 k-points): from 5 s (bands at 120 k-points) to 31 s (bands at 2,112 k-points) on 16 vCPUs (Intel Xeon), summing to 3.1 min.", "BoltzTraP2, band interpolation and Boltzmann transport, 5 runs (9 atoms, 6 bands): from 11 s (78 irreducible k-points) to 39 s (2,112 irreducible k-points) on 4 vCPUs (Intel Xeon), summing to 97 s.", "BoltzTraP2, band interpolation and Boltzmann transport (9 atoms, 6 bands, 5,832 irreducible k-points): 3.2 min on 32 vCPUs (AMD EPYC).", "Together these used 2.7 vCPU-hours."]}}